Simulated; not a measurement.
{"formula": "PtAu3In2", "space_group": "C2/m", "property": "Mössbauer parameters", "of": {"nucleus": "197Au"}, "method": {"name": "r²SCAN", "program": "dft", "known_error": "Those of linear gold(I) were 11 to 38% too small, and those of square-planar gold(III) up to 1.9 mm/s off, most of all where the measured one is near zero."}, "notes": ["Spin–orbit coupling is left out, which can move the gradients at and beside Pt, Au and In. In our tests it moved some heavy elements' by next to nothing, and Bi's in Bi₂Se₃ by over half.", "Where the asymmetry is near 1, the signs and Vzz's axis say little."], "structure": {"cell": {"a": 13.43, "b": 3.426, "c": 10.647, "beta": 109.41}, "sites": [["Pt", "4i", 0.1074, 0, 0.0206], ["Au", "4i", 0.0632, 0, 0.405], ["Au", "4i", 0.2763, 0, 0.6195], ["Au", "4i", 0.3857, 0, 0.3548], ["In", "4i", 0.2286, 0, 0.8608], ["In", "4i", 0.4801, 0, 0.8265]], "relaxed_in": "r²SCAN", "starting_structure": "a calculated one from the Alexandria database"}, "values": {"sites": {"Au1": {"isomer_shift_mm_per_s": null, "quadrupole_splitting_mm_per_s": 1.0, "Vzz_1e21_V_per_m2": 8.17, "asymmetry": 0.98}, "Au2": {"isomer_shift_mm_per_s": null, "quadrupole_splitting_mm_per_s": -1.35, "Vzz_1e21_V_per_m2": -11.4, "asymmetry": 0.88, "Vzz_axis": "along a"}, "Au3": {"isomer_shift_mm_per_s": null, "quadrupole_splitting_mm_per_s": 1.32, "Vzz_1e21_V_per_m2": 12.2, "asymmetry": 0.34, "Vzz_axis": "at 85° to its shortest bond (to Au)"}}}, "ground_state": {"method": "r²SCAN", "program": "dft", "energy_above_hull_meV_per_atom": 73, "magnetic_order": "none"}, "notes_on_the_results": {"notes": ["The parameters are for atoms at rest. Velocities are for the γ ray of 77.3 keV. The splitting has the sign of eQVzz, for the ground level's tabulated quadrupole moment Q of +547 mb (Stone, IAEA, INDC(NDS)-0833, 2021). A site's number counts its element's sites in the structure's order.", "At Au1 the isomer shift comes out as +0.41 mm/s.", "At Au1 the asymmetry is so near 1 that the quadrupole splitting and Vzz have no sign.", "At Au2 the isomer shift comes out as +0.48 mm/s.", "At Au3 the isomer shift comes out as +1.07 mm/s.", "By Löwdin's projections in the DFT code, Au1's d orbitals hold 9.73 electrons, and dxy + dx²−y² − (dxz + dyz)/2 − dz² is 0.00, with z along the axis of Vzz; Au2's d orbitals hold 9.75 electrons, and dxy + dx²−y² − (dxz + dyz)/2 − dz² is +0.03, with z along the axis of Vzz; Au3's d orbitals hold 9.72 electrons, and dxy + dx²−y² − (dxz + dyz)/2 − dz² is +0.01, with z along the axis of Vzz. These counts move charge from anions to cations, so they compare only between sites with like neighbours, and to about 0.03 electron. A positive imbalance makes Vzz more positive, but uneven p orbitals, which aren't counted, often outweigh it.", "The isomer shift is against a source in Pt, from the density at the nucleus by a straight line that is fitted to the measured shifts of 12 sites. It misses those by nearly a fifth of their range, so the shift isn't given as a value."]}, "run_times": {"this_property": ["r²SCAN single point with electric field gradients (12 atoms, 960 k-points): 43 s on 16 vCPUs (Intel Xeon).", "r²SCAN single point with electric field gradients on a coarser k-mesh as a check (12 atoms, 400 k-points): 1.9 min on 4 vCPUs (Intel Xeon).", "r²SCAN single point (12 atoms, 400 k-points): 21 s on 16 vCPUs (AMD EPYC).", "Together these used 24 vCPU-minutes."]}}